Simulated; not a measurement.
{"formula": "Co2ZnB", "space_group": "C2/m", "property": "relaxed structure and formation energy", "method": {"name": "r²SCAN", "program": "dft", "known_error": "On magnetic metals in our tests, it missed measured formation enthalpies by 0.08 eV per atom and volumes by 2% on average. Its competing phases and elements may have used one too. Put on one zero, their energies agreed within 0.13 meV per atom in nine of ten, but about one magnetic run in fifty ended in another state."}, "notes": ["A learned potential took the relaxation's first steps, and DFT finished it. No distortion of lower symmetry was looked for, except any that an order of spins or orbitals brings, so the crystal may be unstable against one.", "The hull is built from a list of measured and predicted phases of these elements, in the same method. Most of those were relaxed by a learned potential and then loosely by DFT, which in a few left the potential's cell as it was.", "In our tests the cohesive energies of 22 transition metals missed by 0.4 eV per atom on average, and a compound carries its elements' errors in proportion.", "The states at the Fermi level are averaged over about 0.1 eV.", "A label such as Co1 counts that element's sites, in the structure's order.", "Our list of phases has no other structure of this formula, so none was compared.", "r²SCAN puts the magnetic metals Cr, Fe and Co too low in energy beside many of their compounds, so one that has been made can seem unstable, most of all where that element is among its competing phases. In our tests, the formation energies of CoSb, Co₂P, Zr₂Co, HfCo₂, FeGe, FeSi and Cr₃Si lay about 0.1 to 0.2 eV per atom above measured ones, but those of Pt's alloys with Cr or Fe (CrPt₃, FePt, FePt₃ and Fe₃Pt) lay about as far below.", "r²SCAN can give a metal moments that are too large, or that the real one lacks, and can choose the wrong order."], "structure": {"cell": {"a": 9.645, "b": 2.762, "c": 5.961, "beta": 94.83}, "sites": [["Co", "4i", 0.0437, 0, 0.3077], ["Co", "4i", 0.2297, 0, 0.6593], ["Zn", "4i", 0.3711, 0, 0.0311], ["B", "4i", 0.4107, 0, 0.4404]], "relaxed_in": "r²SCAN", "before_relaxation": {"source": "a calculated one from the Alexandria database", "space_group": "C2/m", "cell": {"a": 9.81, "b": 2.685, "c": 6.084, "beta": 93.88}, "sites": [["Co", "4i", 0.0353, 0, 0.302], ["Co", "4i", 0.2305, 0, 0.6628], ["Zn", "4i", 0.3701, 0, 0.0241], ["B", "4i", 0.4077, 0, 0.453]]}}, "values": {"formation_energy_eV_per_atom": -0.13, "energy_above_hull_meV_per_atom": 42, "cohesive_energy_eV_per_atom": 4.41, "band_gap_eV": 0.0, "states_at_fermi_level_per_eV_per_atom": 0.54, "unenhanced_sommerfeld_coefficient_mJ_per_K2_per_mol_of_atoms": 1.27, "density_g_per_cm3": 8.15, "volume_Å3_per_atom": 9.89, "magnetic_order": "antiferromagnetic", "kind_of_order_is_decided_in_this_method": true, "net_moment_μB_per_formula_unit": 0.0, "dimensions_of_bonding": 3, "is_polar": false, "nearest_neighbours_Å": {"B–B": 1.81, "Co–B": 1.99, "Zn–B": 2.44}, "neighbours": {"Co1": "4 B (2 at 2.06 and 2 at 2.09 Å), 7 Co at 2.51 to 2.76 Å and 4 Zn at 2.63 Å", "Co2": "3 B (2 at 1.99 and 1 at 2.27 Å, the nearest two 88° apart), 8 Co at 2.41 to 2.76 Å and 3 Zn (1 at 2.50 and 2 at 2.56 Å)", "Zn": "1 B at 2.44 Å, 7 Co (1 at 2.50, 2 at 2.56 and 4 at 2.63 Å) and 5 Zn (1 at 2.54, 2 at 2.71 and 2 at 2.76 Å)", "B": "1 B at 1.81 Å, 7 Co at 1.99 to 2.27 Å and 1 Zn at 2.44 Å"}, "lowest_mixture_of_other_formulas": [{"formula": "CoB", "space_group": "Pnma", "share_of_atoms": 0.5, "formation_energy_eV_per_atom": -0.287, "structure_is_from": "the Materials Project"}, {"formula": "Co2Zn3", "space_group": "P4_132", "share_of_atoms": 0.417, "formation_energy_eV_per_atom": -0.069, "structure_is_from": "our own calculations"}, {"formula": "Co", "share_of_atoms": 0.083}], "energy_above_that_mixture_meV_per_atom": 42}, "notes_on_the_results": {"notes": ["The formation energy is relative to ferromagnetic fcc Co (lower in r²SCAN than its usual form), hcp Zn and α-rhombohedral B.", "The relaxed crystal is itself among the listed phases, one from Alexandria."]}, "run_times": {"relaxation_and_ground_state": ["The learned potential PET-OMat, first guess at the structure, which DFT may not use (8 atoms): 9 s on 4 vCPUs (AMD EPYC).", "r²SCAN single point, 2 runs (8 atoms): 12 s (540 k-points, light settings) and 16 s (120 k-points, spin-polarised) on 4 vCPUs (AMD EPYC).", "r²SCAN single point, 24 runs (spin-polarised): from 8 s (8 atoms, 540 k-points, light settings) to 34 s (16 atoms, 576 k-points) on 16 vCPUs (AMD EPYC), summing to 6.2 min.", "r²SCAN relaxation, 5 runs (spin-polarised): from 25 s (8 atoms, 540 k-points, 6 steps) to 35 s (16 atoms, 300 k-points, 5 steps) on 16 vCPUs (AMD EPYC), summing to 2.4 min.", "r²SCAN single point, 5 runs (spin-polarised, light settings): from 28 s (8 atoms, 540 k-points) to 4.4 min (16 atoms, 294 k-points) on 16 vCPUs (AMD EPYC), summing to 12 min.", "r²SCAN single point with band energies (16 atoms, 576 k-points, bands at 420 k-points, spin-polarised): 63 s on 16 vCPUs (AMD EPYC).", "Together these used 5.9 vCPU-hours."]}}